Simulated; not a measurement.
{"material": "an amorphous solid of 57.5% CaO, 27.7% Al₂O₃, 7.9% SiO₂, 6.9% MgO by moles", "nominal_atomic_percent": {"Al": 19.03, "Ca": 19.76, "Mg": 2.38, "O": 56.12, "Si": 2.72}, "how_its_cells_were_made": "The learned potential PET-MAD-S 1.6 cooled 6 melts of about 98 atoms (starting temperature 3200 to 3700 K) at 70 to 81 K/ps, with its pressure corrected to DFT's, to 45% of their starting temperature, and then to 300 K in a few ps. VASP, in r²SCAN+rVV10 without spin, then relaxed each glass's atoms and volume at 0 K. Springs kept the hot anions from pairing. So fast a quench leaves more disorder than a real glass has, and the composition may really crystallise or unmix.", "cell": "Number 4 of 6. One cell's values scatter about the glass's.", "atoms_in_the_cell": {"Al": 18, "Ca": 19, "Mg": 2, "O": 54, "Si": 3}, "structure": {"method": "A learned potential's quench, last relaxed in r²SCAN+rVV10 by our DFT code.", "cubic_cell_side_angstrom": 10.77, "positions_angstrom": {"Al": [[8.39, 5.87, 9.66], [6.46, 2.76, 2.7], [2.01, 8.66, 8.22], [1.98, 3.05, 10.52], [5.76, 6.67, 8.86], [0.93, 7.63, 5.38], [6.55, 0.54, 0.43], [8.94, 3.45, 3.99], [8.36, 5.22, 1.77], [8.42, 8.5, 8.52], [0.0, 2.02, 6.1], [3.67, 4.37, 2.34], [1.71, 3.03, 7.88], [2.91, 7.22, 2.45], [10.19, 9.73, 6.93], [9.14, 3.49, 8.12], [8.69, 7.9, 3.19], [6.74, 3.44, 5.89]], "Ca": [[6.68, 7.96, 0.81], [6.31, 8.62, 5.86], [0.0, 7.41, 0.45], [3.49, 2.71, 5.0], [1.05, 9.51, 3.03], [3.0, 5.88, 10.3], [4.39, 10.62, 2.63], [8.44, 0.12, 4.41], [9.29, 2.77, 0.77], [3.73, 9.02, 10.55], [10.75, 0.54, 9.6], [2.33, 10.55, 5.98], [8.64, 6.43, 6.07], [4.27, 0.94, 8.54], [1.02, 2.04, 2.94], [0.63, 5.89, 7.8], [0.65, 5.51, 3.34], [3.59, 6.3, 5.63], [5.76, 3.41, 10.49]], "Mg": [[5.96, 5.72, 3.54], [7.75, 1.05, 8.25]], "O": [[0.04, 6.14, 5.51], [2.5, 0.56, 3.74], [4.4, 5.92, 8.0], [2.04, 7.61, 6.78], [8.04, 2.16, 3.25], [9.59, 4.41, 2.69], [6.88, 7.72, 7.93], [9.17, 5.27, 8.21], [9.13, 2.31, 9.37], [4.47, 3.28, 8.69], [10.31, 7.53, 2.75], [9.79, 0.59, 6.24], [9.67, 8.02, 7.35], [10.4, 2.8, 4.63], [5.61, 9.87, 0.67], [10.73, 3.27, 7.38], [4.95, 7.26, 10.28], [2.37, 3.92, 3.41], [10.52, 9.73, 0.58], [6.14, 2.07, 4.95], [5.19, 4.16, 6.25], [0.87, 9.98, 7.91], [9.26, 5.31, 0.28], [4.26, 6.08, 2.44], [3.41, 3.75, 0.66], [7.57, 6.59, 2.53], [6.28, 1.26, 9.64], [2.13, 1.83, 9.19], [10.08, 0.26, 2.77], [5.74, 1.59, 1.62], [8.27, 8.39, 4.8], [1.72, 1.87, 6.41], [6.73, 5.36, 9.56], [5.11, 3.79, 3.24], [3.47, 9.59, 8.41], [1.64, 7.55, 9.52], [3.05, 8.88, 1.94], [7.74, 4.46, 4.85], [8.89, 10.17, 8.46], [1.8, 6.31, 1.43], [6.77, 0.12, 6.71], [1.6, 4.32, 9.3], [8.24, 9.24, 2.11], [7.15, 3.97, 1.5], [2.15, 7.33, 4.08], [8.34, 0.57, 0.68], [0.73, 2.34, 0.74], [0.39, 9.28, 5.31], [2.75, 4.24, 6.89], [8.51, 7.61, 10.04], [5.54, 6.83, 5.03], [5.69, 10.32, 4.43], [4.26, 0.92, 6.29], [7.77, 2.91, 7.18]], "Si": [[5.7, 0.65, 5.63], [4.26, 4.36, 7.56], [9.32, 10.32, 1.5]]}}, "density": {"method": "The volume that VASP's r²SCAN+rVV10 gave after the learned potential's quench.", "known_error": "It was 4% from the measured density (root mean square) in 45 oxide glasses and dense films.", "g_per_cm3": 2.98}, "thermal_conductivity": {"method": "Calculated by the harmonic theory of Allen and Feldman, in r²SCAN+rVV10 without spin, by our plane-wave PAW DFT code. That relaxed the cell's atoms again at its volume, to 0.003 eV/Å, and found its force constants by perturbation theory, at 500 eV and Γ. They were interpolated to 4×4×4 wavevectors, with the long-ranged forces of the Born charges. A mode's diffusivity sums its couplings to the others by the heat flux, and we gave that sum's delta function a Gaussian's standard deviation of 1.2 meV, which is four spacings of the lower half of the modes. The modes have Bose–Einstein statistics, and the structure is frozen at every temperature. Anharmonicity, the long free paths of sound waves, any electrons' heat and a film's interfaces are left out.", "known_error": "It usually reads low, and it failed its check on films. For about 55 bulk oxide glasses at room temperature, it gave a median 0.8 of the measured value, and 0.65 to 1.1 for eight in ten. About a quarter of those were measured as diffusivities, which we multiplied by our own heat capacities. For 19 oxide and nitride films the median was 0.8 too, but that range was 0.5 to 1.6, and it predicted the changes between one laboratory's films no better than assuming none. In–Zn and In–Ga–Zn oxides read 0.45 to 0.75, and no oxide of Hf or Zr could be checked. Other temperatures are nearly unchecked, and the cold values can be much lower still, as Si₃N₄'s was at 100 K.", "at_300_k_w_per_m_k": 1.09, "along_x_y_and_z_at_300_k_w_per_m_k": [1.04, 1.08, 1.14], "by_temperature_w_per_m_k": {"100 K": 0.542, "150 K": 0.768, "200 K": 0.917, "250 K": 1.02, "300 K": 1.09, "400 K": 1.17, "500 K": 1.22, "600 K": 1.25}}, "dielectric_response": {"method": "Perturbation theory in r²SCAN+rVV10 by our DFT code, on a shifted 2×2×2 mesh, with the ions' part from the harmonic modes at Γ. One soft mode can dominate that part in a cell.", "known_error": "These weren't themselves checked against measurements. In 356 oxide cells both constants were a median 2% above those of a method in VASP, whose static constant erred by about 25% against measured oxides. That one was 1.6 to 1.8 times too high for five of nine films with much La or Zr, and only 0.4 to 0.6 of the four highest measured constants, those of Nb₂O₅, SrTa₂O₆, LaLuO₃ and a bismuth borate.", "electronic_dielectric_constant": 2.9, "static_dielectric_constant": 9.56, "mean_born_charges_e": {"Al": 2.53, "Ca": 2.32, "Mg": 2.04, "O": -1.89, "Si": 2.86}}, "run_times": ["r²SCAN+rVV10 relaxation, perturbation theory with a field and Allen–Feldman sums in our DFT code (96 atoms): 466 s on 16 vCPUs (AMD EPYC)."]}